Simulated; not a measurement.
{"formula": "BiSCl", "space_group": "Pnma", "property": "relaxed structure and ground state", "method": {"name": "PBEsol", "program": "dft", "in_general": "The crystal is relaxed with density functional theory in a plane-wave PAW code, using PBEsol, a GGA functional, with spin. DFT starts from a learned potential's guess (PET-MAD or PET-OMat) where that lies near the starting structure, and from the starting structure too where the guess goes far. A few collinear magnetic orders are tried wherever a moment survives, and the relaxation keeps the starting symmetry unless such an order lowers it. All this is at 0 K, for perfectly ordered crystals, without zero-point energy, spin–orbit coupling, a Hubbard U or long-range dispersion forces.", "caveats": ["Spin–orbit coupling, which is left out, may narrow this gap. In our tests on 266 insulators with bismuth, pooled over methods from PBE and r²SCAN to hybrids and G₀W₀, it took 0.45 eV off the gap in the median, and up to 1.7."]}, "structure": {"cell": {"a": 7.701, "b": 3.954, "c": 10.042}, "sites": [["Bi", "4c", 0.138, 0.25, 0.134], ["S", "4c", 0.3173, 0.25, 0.4533], ["Cl", "4c", 0.0269, 0.25, 0.6971]], "relaxed_in": "PBEsol", "starting_structure": "a measured one from the Crystallography Open Database", "before_relaxation": {"space_group": "Pnma", "cell": {"a": 7.751, "b": 3.995, "c": 9.992}, "sites": [["Bi", "4c", 0.1397, 0.25, 0.1323], ["S", "4c", 0.3214, 0.25, 0.4514], ["Cl", "4c", 0.0194, 0.25, 0.6927]]}}, "values": {"volume_Å3_per_atom": 25.48, "density_g_per_cm3": 6.01, "formation_energy_eV_per_atom": -0.703, "band_gap_eV": 1.74, "least_direct_gap_eV": 1.85, "magnetic_order": "none"}, "measured": ["Measured at an unlisted temperature: a = 7.751 Å, b = 3.995 Å and c = 9.992 Å (Voutsas and Rentzeperis, Zeitschrift für Kristallographie 152, 109, 1980; COD 8103601). The relaxed volume is 1.2% smaller. In the measured cell, the relaxed fractional coordinates put every atom within 0.08 Å of its measured place."], "notes_on_the_results": {"notes": ["Relaxed BiSCl: space group Pnma, 12 atoms in the primitive cell, 25.48 Å³ per atom, 6.01 g/cm³", "Neighbours: Bi has 3 S (1 at 2.62 and 2 at 2.71 Å) and 4 Cl (2 at 2.90 and 2 at 3.31 Å). S has 3 Bi (1 at 2.62 and 2 at 2.71 Å). Cl has 4 Bi (2 at 2.90 and 2 at 3.31 Å, the nearest two 86° apart). The shortest Bi–Bi distance is 3.95 Å.", "The strongest bonds, judged by their lengths, form chains, and the shortest contact between those is Bi–Cl at 3.31 Å.", "Formation energy: −0.703 eV per atom, from rhombohedral Bi (space group R-3m), orthorhombic S₈ (space group Fddd) and Cl₂ molecules.", "Magnetism: no moments survive from a start with parallel spins.", "Band gap (PBEsol): 1.74 eV, indirect, from a point near k = (0, 0.19, 0) to Γ. The least direct gap is 1.85 eV, at Γ. Spin–orbit coupling, which is left out, may narrow this gap. In our tests on 266 insulators with bismuth, pooled over methods from PBE and r²SCAN to hybrids and G₀W₀, it took 0.45 eV off the gap in the median, and up to 1.7. Here k is in the reciprocal axes of the conventional cell."]}, "run_times": {"this_calculation": ["PBEsol single point (12 atoms, 36 k-points, spin-polarised): 7 s on 4 vCPUs (AMD EPYC).", "PBEsol relaxation (12 atoms, 36 k-points, 10 steps): 13 s on 4 vCPUs (AMD EPYC).", "PBEsol relaxation (12 atoms, 120 k-points, 2 steps): 7 s on 16 vCPUs (Intel Xeon).", "PBEsol single point with band energies, 2 runs (12 atoms, 36 k-points): 6 s (bands at 21 k-points) and 10 s (bands at 68 k-points) on 4 vCPUs (AMD EPYC).", "Together these used 4.3 vCPU-minutes."]}}